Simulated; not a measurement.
{"formula": "Ba2VO2F5", "space_group": "P-1", "property": "band gap under pressure", "method": {"name": "r²SCAN, from cells of slightly less and more volume with the shape and atoms relaxed, at 0 K", "program": "dft", "known_error": "In our tests of r²SCAN on nine mostly stiff crystals without moments, the gap's dE/d ln V was on average 1.0 eV from the measured one and its dE/dP 7 meV per GPa, though a soft crystal's error per GPa can be many times that."}, "notes": ["The remaining notes are on the crystal's structure and ground state.", "In our tests on thirteen oxides of pentavalent V, the gap in r²SCAN was from 13% narrower than the measured one to 30% wider, and more often wider."], "caution": "Some of these results are doubtful; see the notes after them.", "values": {"gap_slope_with_pressure_meV_per_GPa": 15.3, "gap_slope_with_log_volume_eV": -0.65, "least_direct_gap_slope_with_log_volume_eV": -0.66, "hydrostatic_bulk_modulus_GPa": 42.3}, "structure": {"cell": {"a": 5.795, "b": 7.632, "c": 8.71, "alpha": 102.15, "beta": 108.24, "gamma": 110.48}, "sites": [["Ba", "2i", 0.0319, 0.2392, 0.3918], ["Ba", "2i", 0.2757, 0.7771, 0.2295], ["V", "2i", 0.3956, 0.3067, 0.0931], ["O", "2i", 0.0908, 0.2559, 0.0853], ["O", "2i", 0.4941, 0.1649, 0.1848], ["F", "2i", 0.175, 0.6044, 0.4291], ["F", "2i", 0.2562, 0.0159, 0.4925], ["F", "2i", 0.2674, 0.1506, 0.8584], ["F", "2i", 0.2933, 0.5371, 0.9526], ["F", "2i", 0.4393, 0.4556, 0.7142]], "relaxed_in": "r²SCAN", "starting_structure": "a guess, made by putting other elements into another crystal's structure, and relaxing or resizing it with learned potentials"}, "ground_state": {"method": "r²SCAN", "program": "dft", "energy_above_hull_meV_per_atom": 0, "band_gap_eV": 3.71, "magnetic_order": "none"}, "notes_on_the_results": {"notes": ["With 2% less and more volume (steps of 0.02 in ln V), and the shape and atoms relaxed, the pressure changes by +0.86 and −0.83 GPa, which is a bulk modulus of 42.3 GPa. Each 1% of volume changes a by 0.89%, b by 0.19% and c by −0.11%, and the angles too.", "The r²SCAN gap changes by +12 meV when squeezed and by −13 meV when stretched, so dE/d ln V is −0.65 eV and dE/dP is 15.3 meV per GPa.", "The gap stays direct, so the least direct gap has nearly the same slope.", "A slope of under 1 eV in the volume is within the method's error, so even its sign is unsure."]}, "run_times": {"this_property": ["r²SCAN relaxation in a fixed cell, 11 runs (20 atoms, 160 k-points): from 23 s (1 step) to 75 s (7 steps) on 16 vCPUs, summing to 9.9 min.", "r²SCAN single point with band energies, 3 runs (20 atoms, 36 k-points): from 8 s (bands at 36 k-points) to 13 s (bands at 82 k-points) on 16 vCPUs (AMD EPYC), summing to 32 s.", "Together these used 2.8 vCPU-hours."]}}